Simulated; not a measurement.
{"material": "amorphous C₈₄H₁₆ at 2.665 g/cm³", "family": "covalent amorphous films", "design": {"base": "C", "second": "H", "second_percent": 16, "third": null, "third_percent": 0, "fourth": null, "fourth_percent": 0, "packing": 85}, "nominal_atomic_percent": {"C": 84.0, "H": 16.0}, "method": "One cell of this glass, which learned potentials quenched from the melt and DFT then relaxed. One cell's values scatter about the glass's. Springs hindered gas molecules from forming while it was hot, and where there is Si they also hinder any O from bonding to C or H. The density is an input. So fast a quench leaves far more dangling bonds than a real film has, and the composition may really crystallise or unmix. VASP then calculated the cells in r²SCAN+rVV10 at one k-point, without spin. A cell counts as relaxed if no force is over 0.15 eV/Å. A learned potential proposes how the ions follow a strain or a field, and directions in which it slides are pinned. That can leave one cell's modulus a fifth too high. The moduli are Voigt's averages, an upper bound. Neighbours are counted within 0.4 Å of the sum of their covalent radii but not across four-membered rings, and their means are over the atoms other than hydrogen. The mean bond length averages each kind of bond's median, and leaves out bonds to hydrogen. The formation energy is from the elements' crystals and molecules, whose runs had their own cutoff and k-meshes, with no correction. The electrons' responses are plain r²SCAN's. The spectrum is of independent electrons on a finer mesh, with the empty bands raised by HSE06's shift. The index is at 633 nm, from ε∞ in a finite field, with that spectrum's dispersion. A defect's absorption can pull a cell's index below √ε∞.", "check_against_measurements": {"summary": "Against measurements on deposited films, at their measured densities, this method's mean error, and its root-mean-square error in a change, were: Young's modulus 15% high and 31% (9 cases, and 4 with no value); index 31% high and 76% (10 cases, and 7 with no value); dielectric constant κ 4% low and 23% (13 cases, and 1 with no value). Over amorphous materials of all sorts, they were 1% high and 2% for 50 bond lengths, and 1% high and 13% for 53 coordination numbers. The index did no better than predicting no change. No formation energy or thermal conductivity was compared.", "properties": {"Young's modulus": {"bar": "missed, with an error in a change of 31%, against a bar of 22% and 143% for predicting no change", "least_change_taken_as_resolved": "37%"}, "dielectric constant κ": {"bar": "missed, with an error in a change of 23%, against a bar of 15% and 40% for predicting no change", "least_change_taken_as_resolved": "27%"}, "mean bond length": {"bar": "missed, with an error in a change of 2.7% among films, against a bar of 2% and 22% for predicting no change", "least_change_taken_as_resolved": "4%"}, "mean coordination number": {"bar": "missed, with an error in a change of 13% (15% among films), against a bar of 10% and 69% for predicting no change", "least_change_taken_as_resolved": "17%"}}, "failed": {"refractive index": "an error in a change of 76%, against a bar of 3.5% and 18% for predicting no change"}}, "atoms_in_the_cell": {"C": 95, "H": 18}, "density_g_per_cm3": 2.665, "youngs_modulus_gpa": 430.877, "mean_coordination": 3.411, "mean_bond_length_angstrom": 1.477, "formation_energy_ev_per_atom": 0.522, "pressure_gpa": 18.84, "bulk_modulus_gpa": 289.579, "shear_modulus_gpa": 172.074, "hse06_gap_between_levels_at_gamma_ev": 0.352, "failures": ["It gave no response to a field. Its gap in r²SCAN is under 0.25 eV, which is too narrow for a finite field."], "structure_from_the_learned_potential": {"cubic_cell_side_angstrom": 8.972, "positions_angstrom": {"C": [[1.266, 0.323, 2.456], [3.178, 2.11, 7.601], [1.977, 5.107, 3.228], [7.729, 3.153, 0.215], [7.813, 2.903, 4.833], [0.657, 6.926, 2.246], [8.321, 4.544, 3.106], [1.505, 8.784, 5.18], [1.285, 1.266, 4.519], [4.706, 5.915, 0.009], [0.751, 8.283, 1.654], [7.751, 3.303, 3.476], [7.075, 6.099, 8.568], [6.054, 1.547, 3.08], [6.62, 1.91, 6.877], [6.799, 2.123, 5.431], [0.278, 1.118, 0.075], [0.885, 2.315, 0.64], [2.143, 3.738, 2.704], [4.023, 8.103, 6.482], [4.058, 5.372, 7.897], [2.895, 8.572, 4.851], [2.65, 1.585, 3.802], [7.481, 7.424, 6.383], [4.166, 3.678, 5.984], [0.888, 7.398, 4.97], [4.946, 0.234, 6.361], [4.885, 1.752, 2.085], [4.152, 2.957, 2.5], [7.687, 2.662, 7.739], [5.569, 2.104, 0.739], [6.544, 0.132, 2.932], [3.87, 6.869, 0.782], [6.88, 2.672, 1.147], [0.48, 0.793, 3.415], [2.038, 5.136, 5.591], [8.776, 5.972, 1.344], [6.322, 8.756, 0.434], [8.318, 6.549, 0.075], [0.05, 7.643, 8.5], [0.258, 6.724, 3.718], [2.316, 2.123, 1.053], [1.933, 5.434, 0.25], [6.365, 5.347, 1.771], [7.92, 5.046, 6.783], [5.382, 5.172, 2.852], [6.993, 2.584, 2.568], [2.601, 6.229, 1.1], [3.031, 3.364, 1.545], [4.829, 0.876, 5.08], [0.362, 1.169, 6.672], [2.992, 5.114, 4.426], [8.927, 7.048, 6.094], [4.819, 4.024, 3.283], [5.827, 1.652, 4.558], [3.026, 1.551, 8.848], [8.816, 5.626, 5.981], [2.076, 6.382, 2.402], [0.658, 2.03, 5.623], [5.497, 0.84, 8.868], [8.682, 1.533, 7.813], [6.939, 6.099, 7.122], [3.395, 7.301, 5.288], [6.874, 7.87, 5.178], [5.785, 5.634, 6.276], [0.006, 3.363, 5.63], [2.513, 1.074, 2.266], [7.723, 5.277, 2.113], [2.13, 6.856, 7.24], [8.204, 3.712, 6.867], [0.512, 5.2, 3.778], [3.594, 0.667, 4.462], [3.005, 3.252, 6.836], [0.666, 4.884, 0.633], [3.913, 6.283, 4.401], [2.122, 6.635, 5.765], [3.251, 7.756, 7.583], [0.634, 4.743, 5.183], [6.702, 8.462, 1.707], [2.118, 4.389, 6.933], [5.722, 0.964, 7.352], [3.097, 2.93, 3.62], [3.6, 8.055, 8.876], [6.052, 5.707, 0.457], [0.181, 3.536, 0.502], [3.849, 3.916, 4.458], [0.422, 8.69, 0.41], [4.962, 6.325, 3.572], [4.683, 4.855, 6.767], [0.756, 7.632, 7.264], [3.945, 0.436, 0.314], [3.907, 0.595, 1.837], [2.531, 5.454, 7.89], [6.86, 8.442, 4.093], [1.214, 0.003, 6.672]], "H": [[1.126, 4.096, 7.259], [4.218, 8.694, 2.388], [1.172, 3.262, 2.631], [7.166, 7.504, 1.821], [8.174, 6.873, 3.833], [7.457, 8.263, 7.085], [4.961, 2.958, 6.052], [5.358, 6.581, 5.951], [3.824, 1.473, 7.033], [5.468, 7.246, 3.423], [5.015, 2.893, 0.223], [6.551, 8.002, 8.689], [4.369, 7.173, 1.685], [2.099, 0.329, 7.205], [2.62, 7.134, 2.964], [8.454, 0.463, 3.563], [3.3, 4.044, 0.761], [6.213, 5.208, 5.366]]}}, "structure_relaxed_by_dft": {"cubic_cell_side_angstrom": 8.972, "positions_angstrom": {"C": [[1.259, 0.339, 2.467], [3.193, 2.116, 7.609], [1.973, 5.12, 3.245], [7.717, 3.161, 0.195], [7.833, 2.886, 4.827], [0.659, 6.938, 2.251], [8.313, 4.56, 3.12], [1.503, 8.804, 5.184], [1.287, 1.257, 4.523], [4.699, 5.908, 0.013], [0.753, 8.301, 1.656], [7.765, 3.305, 3.475], [7.079, 6.091, 8.564], [6.064, 1.539, 3.072], [6.612, 1.918, 6.864], [6.811, 2.117, 5.428], [0.301, 1.136, 0.065], [0.89, 2.315, 0.632], [2.143, 3.744, 2.71], [4.057, 8.065, 6.509], [4.056, 5.347, 7.903], [2.887, 8.571, 4.821], [2.661, 1.582, 3.805], [7.471, 7.421, 6.382], [4.165, 3.655, 5.982], [0.878, 7.415, 4.984], [4.986, 0.191, 6.359], [4.894, 1.748, 2.084], [4.165, 2.955, 2.502], [7.667, 2.668, 7.729], [5.571, 2.108, 0.733], [6.576, 0.122, 2.908], [3.85, 6.86, 0.784], [6.879, 2.681, 1.135], [0.47, 0.834, 3.413], [2.033, 5.134, 5.603], [8.764, 5.976, 1.347], [6.352, 8.759, 0.402], [8.279, 6.57, 0.089], [0.047, 7.653, 8.506], [0.254, 6.745, 3.722], [2.325, 2.118, 1.062], [1.913, 5.423, 0.271], [6.346, 5.361, 1.779], [7.926, 5.055, 6.791], [5.356, 5.197, 2.856], [7.014, 2.581, 2.561], [2.597, 6.21, 1.112], [3.046, 3.375, 1.54], [4.854, 0.838, 5.07], [0.367, 1.186, 6.682], [2.996, 5.108, 4.445], [8.914, 7.053, 6.094], [4.834, 4.027, 3.304], [5.828, 1.655, 4.552], [3.027, 1.534, 8.856], [8.825, 5.635, 6.0], [2.076, 6.39, 2.414], [0.67, 2.048, 5.622], [5.518, 0.835, 8.857], [8.655, 1.533, 7.797], [6.926, 6.091, 7.106], [3.384, 7.315, 5.294], [6.861, 7.866, 5.175], [5.778, 5.616, 6.26], [0.019, 3.374, 5.626], [2.524, 1.076, 2.277], [7.703, 5.296, 2.14], [2.13, 6.839, 7.257], [8.197, 3.718, 6.854], [0.513, 5.226, 3.787], [3.605, 0.658, 4.461], [3.002, 3.241, 6.835], [0.655, 4.864, 0.666], [3.909, 6.291, 4.409], [2.116, 6.645, 5.768], [3.271, 7.74, 7.584], [0.628, 4.742, 5.189], [6.721, 8.458, 1.682], [2.11, 4.391, 6.936], [5.713, 0.95, 7.34], [3.092, 2.933, 3.616], [3.576, 8.062, 8.895], [6.038, 5.712, 0.468], [0.174, 3.545, 0.491], [3.844, 3.912, 4.475], [0.441, 8.7, 0.402], [4.941, 6.358, 3.557], [4.673, 4.832, 6.771], [0.762, 7.63, 7.271], [3.938, 0.427, 0.323], [3.915, 0.585, 1.841], [2.518, 5.442, 7.9], [6.858, 8.42, 4.082], [1.227, 0.01, 6.688]], "H": [[1.131, 4.071, 7.266], [4.241, 8.681, 2.384], [1.172, 3.27, 2.624], [7.178, 7.488, 1.781], [8.166, 6.911, 3.819], [7.44, 8.243, 7.106], [4.954, 2.922, 6.048], [5.353, 6.548, 5.906], [3.892, 1.524, 7.065], [5.441, 7.286, 3.405], [5.003, 2.884, 0.209], [6.508, 7.977, 8.662], [4.352, 7.167, 1.687], [2.113, 0.328, 7.235], [2.632, 7.154, 2.956], [8.434, 0.527, 3.568], [3.321, 4.016, 0.719], [6.219, 5.157, 5.367]]}}, "run_times": ["melt and quenches on learned NEPs in LAMMPS, and an anneal on PET-MAD-S 1.6, 6 runs (112 to 113 atoms): 3,844 to 5,460 s each on 4 vCPUs (AMD EPYC, Intel Xeon).", "r²SCAN+rVV10 relaxation in VASP, 4 runs (112 to 113 atoms): 250 to 376 s each on 16 vCPUs (AMD EPYC, Intel Xeon).", "a step, with no result, 3 runs: 40 to 63 s each on 16 vCPUs (AMD EPYC, Intel Xeon).", "r²SCAN+rVV10 elastic constants in VASP, 4 runs (112 to 113 atoms): 368 to 812 s each on 16 vCPUs (AMD EPYC, Intel Xeon).", "HSE06 levels in VASP, 3 runs (112 to 113 atoms): 72 to 229 s each on 16 vCPUs (AMD EPYC, Intel Xeon).", "r²SCAN optical spectrum in VASP, 3 runs (112 to 113 atoms): 272 to 438 s each on 16 vCPUs (Intel Xeon)."]}